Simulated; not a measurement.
{"material": "amorphous Al₆₈Lu₃₂ oxide", "nominal_atomic_percent": {"Al": 27.2, "Lu": 12.8, "O": 60.0}, "how_its_cells_were_made": "The learned potential PET-MAD-S 1.6 cooled 6 melts of about 100 atoms (starting temperature 3300 to 3900 K) at 73 to 86 K/ps, with its pressure corrected to DFT's, to 45% of their starting temperature, and then to 300 K in a few ps. VASP, in r²SCAN+rVV10 without spin, then relaxed each glass's atoms and volume at 0 K. Springs kept the hot anions from pairing. So fast a quench leaves more disorder than a real glass has, and the composition may really crystallise or unmix.", "cells": 5, "density": {"method": "The volume that VASP's r²SCAN+rVV10 gave after the learned potential's quench.", "known_error": "It was 4% from the measured density (root mean square) in 45 oxide glasses and dense films.", "g_per_cm3": 5.56}, "thermal_conductivity": {"method": "Calculated by the harmonic theory of Allen and Feldman, in r²SCAN+rVV10 without spin, by our plane-wave PAW DFT code. That relaxed each cell's atoms again at its volume, to 0.003 eV/Å, and found its force constants by perturbation theory, at 500 eV and Γ. They were interpolated to 4×4×4 wavevectors, with the long-ranged forces of the Born charges. A mode's diffusivity sums its couplings to the others by the heat flux, and we gave that sum's delta function a Gaussian's standard deviation of 1.3 meV, which is four spacings of the lower half of the modes. The modes have Bose–Einstein statistics, and the structure is frozen at every temperature. Anharmonicity, the long free paths of sound waves, any electrons' heat and a film's interfaces are left out.", "known_error": "It usually reads low, and it failed its check on films. For about 55 bulk oxide glasses at room temperature, it gave a median 0.8 of the measured value, and 0.65 to 1.1 for eight in ten. About a quarter of those were measured as diffusivities, which we multiplied by our own heat capacities. For 19 oxide and nitride films the median was 0.8 too, but that range was 0.5 to 1.6, and it predicted the changes between one laboratory's films no better than assuming none. In–Zn and In–Ga–Zn oxides read 0.45 to 0.75, and no oxide of Hf or Zr could be checked. Other temperatures are nearly unchecked, and the cold values can be much lower still, as Si₃N₄'s was at 100 K.", "numerical_tests": "In tests on three to fourteen oxide cells each, other k-points, a higher cutoff or HSE06 moved the value at 300 K by under 2%. Twice the atoms moved Al₂O₃'s by 2%, and SiO₂'s by −1 ± 8%. VASP's force constants, with our own sum, agreed within 3% in two cells.", "at_300_k_w_per_m_k": 0.921, "its_standard_error_over_the_cells": 0.02, "by_cell_at_300_k_w_per_m_k": {"1": 0.863, "2": 0.905, "3": 0.923, "4": 0.926, "5": 0.989}, "thermal_diffusivity_at_300_k_mm2_per_s": 0.379, "by_temperature_w_per_m_k": {"100 K": 0.381, "150 K": 0.575, "200 K": 0.726, "250 K": 0.838, "300 K": 0.921, "400 K": 1.03, "500 K": 1.09, "600 K": 1.13}}, "minimum_thermal_conductivity": {"method": "Cahill and Pohl's formula, for comparison, with the speeds of sound from Voigt's averages of VASP's r²SCAN+rVV10 elastic constants. For those a learned potential proposed how the ions follow a strain.", "known_error": "For about 75 oxides and nitrides, the value at 300 K was a median 1.0 times the measured one, and 0.7 to 1.6 for eight in ten. Such cells' Young's moduli average about a fifth under the measured ones, so the speeds are probably a tenth low.", "longitudinal_and_transverse_speeds_km_per_s": [5.65, 3.08], "at_300_k_w_per_m_k": 1.1, "at_high_temperature_w_per_m_k": 1.3}, "thermodynamics": {"method": "Our harmonic sums over the same r²SCAN+rVV10 modes of our DFT code, at constant volume.", "known_error": "They weren't checked against measurements. They leave out anharmonicity, expansion, the glass transition and the configurational entropy.", "heat_capacity_j_per_g_k": {"100 K": 0.159, "150 K": 0.25, "200 K": 0.327, "250 K": 0.389, "300 K": 0.437, "400 K": 0.502, "500 K": 0.54, "600 K": 0.564}, "vibrational_entropy_at_300_k_j_per_k_and_mole_of_atoms": 16.8, "zero_point_energy_mev_per_atom": 80.3}, "vibrations": {"method": "Our sums over the same harmonic r²SCAN+rVV10 modes and Allen–Feldman diffusivities of our DFT code, with the cells pooled. A participation ratio is 1 where all atoms share a mode's energy equally.", "known_error": "They weren't checked against measurements. In four cells of various glasses, VASP's wavenumbers agreed within about 5 cm⁻¹ (root mean square). So small a cell describes the lowest band poorly, and overstates a localised mode's participation ratio.", "columns": ["per cent of the modes", "their mean diffusivity in mm²/s", "per cent of the conductivity at 300 K", "their mean participation ratio at Γ", "per cent of the infrared intensity at Γ, by the Born charges of every cell"], "by_wavenumber_per_cm": {"0 to 100": [7.5, 0.512, 14.4, 0.13, 0.8], "100 to 200": [13.7, 0.386, 19.2, 0.3, 4.4], "200 to 300": [14.2, 0.422, 20.2, 0.46, 7.6], "300 to 400": [14.3, 0.419, 18.1, 0.45, 12.5], "400 to 500": [12.5, 0.367, 12.0, 0.39, 12.9], "500 to 600": [10.4, 0.297, 6.8, 0.34, 14.5], "600 to 700": [9.3, 0.247, 4.1, 0.29, 16.5], "700 to 800": [9.1, 0.227, 3.0, 0.23, 17.5], "800 to 900": [6.9, 0.245, 1.9, 0.19, 9.9], "900 to 1000": [2.1, 0.148, 0.3, 0.06, 3.1], "1000 to 1100": [0.1, 0.025, 0.0, 0.02, 0.2]}}, "dielectric_response": {"method": "Perturbation theory in r²SCAN+rVV10 by our DFT code, on a shifted 2×2×2 mesh, with the ions' part from the harmonic modes at Γ. One soft mode can dominate that part in a cell, so these are medians over every cell.", "known_error": "These weren't themselves checked against measurements. In 356 oxide cells both constants were a median 2% above those of a method in VASP, whose static constant erred by about 25% against measured oxides. That one was 1.6 to 1.8 times too high for five of nine films with much La or Zr, and only 0.4 to 0.6 of the four highest measured constants, those of Nb₂O₅, SrTa₂O₆, LaLuO₃ and a bismuth borate.", "electronic_dielectric_constant": 3.2, "static_dielectric_constant": 11.4, "mean_born_charges_e": {"Al": 2.76, "Lu": 3.54, "O": -2.0}}, "notes_on_the_results": {"remarks": ["One melt gave no relaxation. The relaxation stalled."]}, "run_times": ["r²SCAN+rVV10 relaxation, perturbation theory with a field and Allen–Feldman sums in our DFT code, 5 runs (100 atoms): 464 to 580 s each on 16 vCPUs (AMD EPYC)."]}